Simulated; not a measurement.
{"material": "SrHfO₃/KNb₀.₅Sb₀.₅O₃ on SrHfO₃(001)", "family": "junctions of perovskite oxides", "design": {"substrate": "SrHfO3", "face": "001", "first": "SrHfO3", "second": "KNb0.5Sb0.5O3"}, "junction": "SrHfO₃/KNb₀.₅Sb₀.₅O₃ on SrHfO₃(001)", "structure": "perovskite", "substrate": "SrHfO₃", "face": "(001)", "method": {"program": "dft", "version": "0.2.0 for most permittivities and relaxations of superlattices", "settings": "PAW at 520 eV. Each layer is relaxed in r²SCAN as a strained bulk crystal. Its band edges are those of a dielectric-dependent hybrid, which is PBE0 with its share of exact exchange set once to the inverse of the layer's electronic permittivity in r²SCAN. r²SCAN adds the shifts from a finer k-mesh and from spin–orbit coupling. The potentials at the atoms of an r²SCAN superlattice line up the two layers, whose middles are held while the interfaces relax, and the barriers are the mean of its two interfaces'."}, "check_against_measurements": {"summary": "The barrier for holes was compared with five measured junctions (Schafranek et al., 2011; Treske et al., 2015; Baniecki et al., 2017; Kim et al., 2019; Hoffmann et al., 2026), which are too few for a verdict. Two of the five are photoemission values that their authors think 0.3 and 0.4 eV too small, and two more junctions were left out since laboratories disagree. Its mean error was 0.58 eV in a value, more than the measured values' mean size of 0.34 eV, and 0.43 eV in a change between two junctions, which beats predicting no change (0.73 eV) only through one of the five. Two barriers calculated as 1.1 eV were measured as 0.16 and 0.30 eV, and one calculated as −0.54 eV as 0.15 eV. HSE06, which hadn't been chosen beforehand, did better on the same five, with 0.37 eV in a value and 0.16 eV in a change. The barrier for electrons did worse than predicting no change, with a mean error of 1.2 eV on six junctions, whose values were derived from valence offsets and gaps, or from tunnelling fits that their authors call underestimates (Kim et al., 2017 and 2019; Cho et al., 2021). Alloys and the gaps are unchecked.", "properties": {"barrier for holes": {"bar": "missed, with too few cases, an error in a change of 0.43 eV, against a bar of 0.35 and 0.73 for predicting no change, and an error in a value of 0.58 eV, against a bar of 0.17", "least_change_taken_as_resolved": "0.75 eV"}}, "failed": {"barrier for electrons": "an error in a change of 0.83 eV, against a bar of 0.13 and 0.27 for predicting no change"}}, "warnings": "An alloy is one small ordered cell, the interfaces are undoped, and the atoms don't vibrate. Whether a layer could be grown, or would relax its strain, separate or take another structure, is untested. Each bulk layer keeps a centre of inversion, so a ferroelectric is calculated unpolarised. The superlattice's free planes can polarise. In five junctions with a titanate, barring their moves in the plane changed the r²SCAN line-up by up to 0.05 eV. Relaxed in the DFT code's r²SCAN, eleven alloys' lattice constants lay from 0.1% below to 0.8% above the interpolated ones, so an alloy's strains can be out by that much. Two B cations in equal amounts are in rock-salt order, whose gap may be far from a random alloy's. The layers share an AO plane at one interface and a BO₂ plane at the other, and the barriers are the mean of the two. Those planes leave no charge even where the cations' valences differ, so any electron gas is left out.", "definitions": "The barrier for electrons is the second layer's conduction edge less the first's, and that for holes is the first's valence edge less the second's. Of the four methods, the last is the result, and the only one that the check against measurements speaks of. The substrate only sets the lattice in the plane. Strain is positive under tension, against a lattice that in an alloy is interpolated linearly between calculated ones.", "barriers_from_the_first_layer_into_the_second_eV": {"r²SCAN": {"electrons": -2.1, "holes": -0.243}, "HSE06": {"electrons": -2.218, "holes": -0.221}, "dielectric-dependent hybrid": {"electrons": -2.317, "holes": -0.393}, "that hybrid with spin–orbit coupling": {"electrons": -2.254, "holes": -0.347}}, "calculated_alignment": "straddling (type I)", "layers": [{"material": "SrHfO₃", "is_an_ordered_model_of_an_alloy": false, "strains_along_the_cell_vectors_in_the_plane_percent": [0.0, 0.0], "principal_strains_in_the_plane_percent": [0.0, 0.0], "strain_along_the_growth_percent": -0.1, "mean_bonds_A": {"Hf–O": 2.082}, "mean_B_O_B_angles_degrees": {"in the plane": 158.0, "across the plane": 157.3}, "electronic_permittivity_r2scan": 4.08, "share_of_exact_exchange": 0.245, "orbitals_of_the_edges_r2scan": {"valence": {"O 2p": 0.979, "Hf 5p": 0.009, "Hf 4f": 0.009}, "conduction": {"O 2p": 0.023, "Hf 5d": 0.977}}, "gap_eV": {"r²SCAN": 4.762, "HSE06": 5.842, "dielectric-dependent hybrid": 6.542, "that hybrid with spin–orbit coupling": 6.437}, "structure_before_relaxing_A": {"symbols": ["O", "O", "O", "O", "O", "O", "O", "O", "O", "O", "O", "O", "Hf", "Hf", "Hf", "Hf", "Sr", "Sr", "Sr", "Sr"], "cell": [[5.78, 0.0, 0.0], [0.0, 5.78, 0.0], [0.0, 0.0, 8.174]], "positions": [[1.3005, 1.5895, -0.204354], [4.1905, 1.3005, 0.204354], [1.5895, 4.4795, -0.204354], [4.4795, 4.1905, 0.204354], [0.288995, 0.0, 2.0435], [2.601005, 2.89, 2.0435], [1.3005, 1.5895, 4.291354], [4.1905, 1.3005, 3.882646], [1.5895, 4.4795, 4.291354], [4.4795, 4.1905, 3.882646], [-0.288995, 0.0, 6.1305], [3.178995, 2.89, 6.1305], [0.0, 0.0, 0.0], [2.89, 2.89, 0.0], [0.0, 0.0, 4.087], [2.89, 2.89, 4.087], [2.89, 0.0, 2.0435], [0.0, 2.89, 2.0435], [2.89, 0.0, 6.1305], [0.0, 2.89, 6.1305]]}, "structure_after_relaxing_A": {"symbols": ["O", "O", "O", "O", "O", "O", "O", "O", "O", "O", "O", "O", "Hf", "Hf", "Hf", "Hf", "Sr", "Sr", "Sr", "Sr"], "cell": [[5.78, 0.0, 0.0], [0.0, 5.78, 0.0], [0.0, 0.0, 8.165971]], "positions": [[1.258834, 1.631939, 7.868337], [4.148834, 1.258061, 0.297634], [1.631166, 4.521939, 7.868337], [4.521166, 4.148061, 0.297634], [0.401186, 0.085236, 2.041493], [2.488814, 2.975236, 2.041493], [1.258834, 1.631939, 4.380619], [4.148834, 1.258061, 3.785352], [1.631166, 4.521939, 4.380619], [4.521166, 4.148061, 3.785352], [5.378814, -0.085236, 6.124478], [3.291186, 2.804764, 6.124478], [0.0, -0.0, 0.0], [2.89, 2.89, 0.0], [0.0, -0.0, 4.082985], [2.89, 2.89, 4.082985], [2.920669, -0.14694, 2.041493], [-0.030669, 2.74306, 2.041493], [2.859331, 0.14694, 6.124478], [0.030669, 3.03694, 6.124478]]}}, {"material": "KNb₀.₅Sb₀.₅O₃", "is_an_ordered_model_of_an_alloy": true, "strains_along_the_cell_vectors_in_the_plane_percent": [2.68, 2.68], "principal_strains_in_the_plane_percent": [2.68, 2.68], "strain_along_the_growth_percent": -1.01, "mean_bonds_A": {"Nb–O": 2.017, "Sb–O": 2.021}, "mean_B_O_B_angles_degrees": {"in the plane": 180.0, "across the plane": 180.0}, "electronic_permittivity_r2scan": 4.64, "share_of_exact_exchange": 0.216, "orbitals_of_the_edges_r2scan": {"valence": {"O 2p": 1.0}, "conduction": {"O 2s": 0.199, "O 2p": 0.144, "Nb 5s": 0.01, "Nb 4d": 0.311, "Sb 5s": 0.333}}, "gap_eV": {"r²SCAN": 2.419, "HSE06": 3.403, "dielectric-dependent hybrid": 3.831, "that hybrid with spin–orbit coupling": 3.836}, "structure_before_relaxing_A": {"symbols": ["O", "O", "O", "O", "O", "O", "O", "O", "O", "O", "O", "O", "Nb", "Sb", "Sb", "Nb", "K", "K", "K", "K"], "cell": [[5.78, 0.0, 0.0], [0.0, 5.78, 0.0], [0.0, 0.0, 7.834569]], "positions": [[1.3005, 1.5895, -0.195879], [4.1905, 1.3005, 0.195879], [1.5895, 4.4795, -0.195879], [4.4795, 4.1905, 0.195879], [0.288978, 0.0, 1.958642], [2.601022, 2.89, 1.958642], [1.3005, 1.5895, 4.113164], [4.1905, 1.3005, 3.721405], [1.5895, 4.4795, 4.113164], [4.4795, 4.1905, 3.721405], [-0.288978, 0.0, 5.875927], [3.178978, 2.89, 5.875927], [0.0, 0.0, 0.0], [2.89, 2.89, 0.0], [0.0, 0.0, 3.917285], [2.89, 2.89, 3.917285], [2.89, 0.0, 1.958642], [0.0, 2.89, 1.958642], [2.89, 0.0, 5.875927], [0.0, 2.89, 5.875927]]}, "structure_after_relaxing_A": {"symbols": ["O", "O", "O", "O", "O", "O", "O", "O", "O", "O", "O", "O", "Nb", "Sb", "Sb", "Nb", "K", "K", "K", "K"], "cell": [[5.78, 0.0, 0.0], [0.0, 5.78, 0.0], [-9.2e-05, 0.0, 7.879252]], "positions": [[1.442707, 1.442753, 7.879262], [4.33726, 1.442797, -5e-06], [1.442649, 4.337203, 7.879257], [4.337201, 4.337247, -1e-05], [3.7e-05, 8.2e-05, 1.968729], [2.889917, 2.890082, 1.970897], [1.447214, 1.447203, 3.939621], [4.332753, 1.447247, 3.939636], [1.447155, 4.332753, 3.939615], [4.332695, 4.332797, 3.939631], [5.779871, -8.2e-05, 5.910523], [2.889991, 2.889918, 5.908355], [0.0, 0.0, 0.0], [2.89, 2.89, -0.0], [-4.6e-05, 0.0, 3.939626], [2.889954, 2.89, 3.939626], [2.889971, 8.6e-05, 1.969803], [-1.7e-05, 2.890086, 1.969823], [2.889937, -8.6e-05, 5.909449], [-7.5e-05, 2.889914, 5.909429]]}}], "superlattice": {"thicknesses_A": {"KNb₀.₅Sb₀.₅O₃": 21.7, "SrHfO₃": 26.5}, "atoms_held": [1, 3, 6, 8, 11, 14, 17, 20, 23, 26, 29, 31, 34, 36, 39, 42, 45, 48, 51, 53, 56, 59, 63, 66, 70, 73, 76, 79, 82, 85, 89, 92, 95, 98, 102, 105, 108, 111, 115, 118], "structure_before_relaxing_A": {"symbols": ["O", "O", "O", "O", "O", "O", "O", "O", "O", "O", "O", "O", "O", "O", "O", "O", "O", "O", "O", "O", "O", "O", "O", "O", "O", "O", "O", "O", "O", "O", "O", "O", "O", "Nb", "Nb", "Nb", "Sb", "Sb", "Sb", "Sb", "Sb", "Nb", "Nb", "Nb", "K", "K", "K", "K", "K", "K", "K", "K", "K", "K", "K", "O", "O", "O", "O", "O", "O", "O", "O", "O", "O", "O", "O", "O", "O", "O", "O", "O", "O", "O", "O", "O", "O", "O", "O", "O", "O", "O", "O", "O", "O", "O", "O", "O", "O", "O", "O", "O", "O", "O", "Hf", "Hf", "Hf", "Hf", "Hf", "Hf", "Hf", "Hf", "Hf", "Hf", "Hf", "Hf", "Hf", "Sr", "Sr", "Sr", "Sr", "Sr", "Sr", "Sr", "Sr", "Sr", "Sr", "Sr", "Sr", "Sr"], "cell": [[5.78, 0.0, 0.0], [0.0, 5.78, 0.0], [-0.000253, 0.0, 48.207349]], "positions": [[1.442799, 1.442753, 1e-05], [1.442707, 1.442753, 7.879262], [1.442615, 1.442753, 15.758514], [4.337168, 1.442797, 7.879247], [4.337076, 1.442797, 15.758499], [1.442741, 4.337203, 5e-06], [1.442649, 4.337203, 7.879257], [1.442557, 4.337203, 15.758509], [4.337109, 4.337247, 7.879242], [4.337017, 4.337247, 15.758494], [3.7e-05, 8.2e-05, 1.968729], [5.779945, 8.2e-05, 9.847981], [5.779853, 8.2e-05, 17.727233], [2.889917, 2.890082, 1.970897], [2.889825, 2.890082, 9.850149], [2.889733, 2.890082, 17.729401], [1.447214, 1.447203, 3.939621], [1.447122, 1.447203, 11.818873], [1.44703, 1.447203, 19.698125], [4.332753, 1.447247, 3.939636], [4.332661, 1.447247, 11.818888], [4.332569, 1.447247, 19.69814], [1.447155, 4.332753, 3.939615], [1.447063, 4.332753, 11.818867], [1.446971, 4.332753, 19.698119], [4.332695, 4.332797, 3.939631], [4.332603, 4.332797, 11.818883], [4.332511, 4.332797, 19.698135], [5.779871, 5.779918, 5.910523], [5.779779, 5.779918, 13.789775], [2.889991, 2.889918, 5.908355], [2.889899, 2.889918, 13.787607], [2.889807, 2.889918, 21.666859], [-0.0, 0.0, 0.0], [5.779908, 0.0, 7.879252], [5.779816, 0.0, 15.758504], [2.889908, 2.89, 7.879252], [2.889816, 2.89, 15.758504], [5.779954, 0.0, 3.939626], [5.779862, 0.0, 11.818878], [5.77977, 0.0, 19.69813], [2.889954, 2.89, 3.939626], [2.889862, 2.89, 11.818878], [2.88977, 2.89, 19.69813], [2.889971, 8.6e-05, 1.969803], [2.889879, 8.6e-05, 9.849055], [2.889787, 8.6e-05, 17.728307], [5.779983, 2.890086, 1.969823], [5.779891, 2.890086, 9.849075], [5.779799, 2.890086, 17.728327], [2.889937, 5.779914, 5.909449], [2.889845, 5.779914, 13.788701], [5.779925, 2.889914, 5.909429], [5.779833, 2.889914, 13.788681], [5.779741, 2.889914, 21.667933], [1.258581, 1.631939, 23.411802], [1.258581, 1.631939, 31.577773], [1.258581, 1.631939, 39.743744], [4.148581, 1.258061, 24.00707], [4.148581, 1.258061, 32.173041], [4.148581, 1.258061, 40.339012], [4.148834, 1.258061, 0.297634], [1.630913, 4.521939, 23.411802], [1.630913, 4.521939, 31.577773], [1.630913, 4.521939, 39.743744], [4.520913, 4.148061, 24.00707], [4.520913, 4.148061, 32.173041], [4.520913, 4.148061, 40.339012], [4.521166, 4.148061, 0.297634], [0.400933, 0.085236, 25.750929], [0.400933, 0.085236, 33.9169], [0.400933, 0.085236, 42.082871], [2.488561, 2.975236, 25.750929], [2.488561, 2.975236, 33.9169], [2.488561, 2.975236, 42.082871], [1.258581, 1.631939, 28.090055], [1.258581, 1.631939, 36.256026], [1.258581, 1.631939, 44.421997], [4.148581, 1.258061, 27.494788], [4.148581, 1.258061, 35.660759], [4.148581, 1.258061, 43.82673], [1.630913, 4.521939, 28.090055], [1.630913, 4.521939, 36.256026], [1.630913, 4.521939, 44.421997], [4.520913, 4.148061, 27.494788], [4.520913, 4.148061, 35.660759], [4.520913, 4.148061, 43.82673], [5.378561, 5.694764, 21.667943], [5.378561, 5.694764, 29.833914], [5.378561, 5.694764, 37.999885], [5.378561, 5.694764, 46.165856], [3.290933, 2.804764, 29.833914], [3.290933, 2.804764, 37.999885], [3.290933, 2.804764, 46.165856], [5.779747, 0.0, 23.709436], [5.779747, 0.0, 31.875407], [5.779747, 0.0, 40.041378], [2.889747, 2.89, 23.709436], [2.889747, 2.89, 31.875407], [2.889747, 2.89, 40.041378], [2.89, 2.89, 0.0], [5.779747, 0.0, 27.792421], [5.779747, 0.0, 35.958392], [5.779747, 0.0, 44.124363], [2.889747, 2.89, 27.792421], [2.889747, 2.89, 35.958392], [2.889747, 2.89, 44.124363], [2.920416, 5.63306, 25.750929], [2.920416, 5.63306, 33.9169], [2.920416, 5.63306, 42.082871], [5.749078, 2.74306, 25.750929], [5.749078, 2.74306, 33.9169], [5.749078, 2.74306, 42.082871], [2.859078, 0.14694, 21.667943], [2.859078, 0.14694, 29.833914], [2.859078, 0.14694, 37.999885], [2.859078, 0.14694, 46.165856], [0.030416, 3.03694, 29.833914], [0.030416, 3.03694, 37.999885], [0.030416, 3.03694, 46.165856]]}, "structure_after_relaxing_A": {"symbols": ["O", "O", "O", "O", "O", "O", "O", "O", "O", "O", "O", "O", "O", "O", "O", "O", "O", "O", "O", "O", "O", "O", "O", "O", "O", "O", "O", "O", "O", "O", "O", "O", "O", "Nb", "Nb", "Nb", "Sb", "Sb", "Sb", "Sb", "Sb", "Nb", "Nb", "Nb", "K", "K", "K", "K", "K", "K", "K", "K", "K", "K", "K", "O", "O", "O", "O", "O", "O", "O", "O", "O", "O", "O", "O", "O", "O", "O", "O", "O", "O", "O", "O", "O", "O", "O", "O", "O", "O", "O", "O", "O", "O", "O", "O", "O", "O", "O", "O", "O", "O", "O", "Hf", "Hf", "Hf", "Hf", "Hf", "Hf", "Hf", "Hf", "Hf", "Hf", "Hf", "Hf", "Hf", "Sr", "Sr", "Sr", "Sr", "Sr", "Sr", "Sr", "Sr", "Sr", "Sr", "Sr", "Sr", "Sr"], "cell": [[5.78, 0.0, 0.0], [0.0, 5.78, 0.0], [-0.000253, 0.0, 48.207349]], "positions": [[1.401628, 1.420268, -0.269975], [1.442707, 1.442753, 7.879262], [1.434643, 1.440151, 15.744734], [4.337168, 1.442797, 7.879247], [4.337704, 1.442116, 15.76577], [1.421741, 4.382201, -0.281785], [1.442649, 4.337203, 7.879257], [1.435545, 4.341798, 15.74275], [4.337109, 4.337247, 7.879242], [4.336867, 4.339836, 15.764788], [0.080411, -0.001941, 1.945125], [5.779945, 8.2e-05, 9.847981], [5.812467, -0.006051, 17.737665], [2.827265, 2.891903, 2.012002], [2.889825, 2.890082, 9.850149], [2.840855, 2.89308, 17.711563], [1.445983, 1.44548, 3.956032], [1.447122, 1.447203, 11.818873], [1.4641, 1.409651, 19.795911], [4.342154, 1.444043, 3.911658], [4.332661, 1.447247, 11.818888], [4.307956, 1.436285, 19.646376], [1.445622, 4.339411, 3.958025], [1.447063, 4.332753, 11.818867], [1.466212, 4.367528, 19.792826], [4.3401, 4.340949, 3.913345], [4.332603, 4.332797, 11.818883], [4.298143, 4.357167, 19.655288], [5.771418, 5.781419, 5.910654], [5.779779, 5.779918, 13.789775], [2.900082, 2.891313, 5.92152], [2.889899, 2.889918, 13.787607], [3.023092, 2.859055, 21.607431], [-0.046949, 0.033745, -0.028967], [5.779908, 0.0, 7.879252], [5.78632, 0.001076, 15.748582], [2.889908, 2.89, 7.879252], [2.889613, 2.891897, 15.754463], [5.781868, 0.003634, 3.938641], [5.779862, 0.0, 11.818878], [5.780456, 0.016997, 19.697379], [2.877281, 2.894486, 3.936412], [2.889862, 2.89, 11.818878], [2.927745, 2.918965, 19.707819], [2.888255, 0.012579, 1.995669], [2.889879, 8.6e-05, 9.849055], [2.883373, 0.011451, 17.697815], [5.767143, 2.902765, 1.995404], [5.779891, 2.890086, 9.849075], [5.791008, 2.893281, 17.718395], [2.893725, 5.781595, 5.914991], [2.889845, 5.779914, 13.788701], [5.774916, 2.891183, 5.914874], [5.779833, 2.889914, 13.788681], [5.797554, 2.912262, 21.702717], [1.349253, 1.567318, 23.581232], [1.258581, 1.631939, 31.577773], [1.255192, 1.633439, 39.749928], [4.199163, 1.280441, 23.909472], [4.148581, 1.258061, 32.173041], [4.143855, 1.252564, 40.334775], [4.373279, 1.411986, -0.014835], [1.698288, 4.553073, 23.507454], [1.630913, 4.521939, 31.577773], [1.633233, 4.524713, 39.745853], [4.508519, 4.182422, 23.988919], [4.520913, 4.148061, 32.173041], [4.525813, 4.142713, 40.333459], [4.373001, 4.369463, -0.032999], [0.360387, 0.052518, 25.757729], [0.400933, 0.085236, 33.9169], [0.381934, 0.079241, 42.07793], [2.533518, 2.976914, 25.764786], [2.488561, 2.975236, 33.9169], [2.504039, 2.979999, 42.071565], [1.260885, 1.633008, 28.077694], [1.258581, 1.631939, 36.256026], [1.20217, 1.679691, 44.358186], [4.14457, 1.246039, 27.504199], [4.148581, 1.258061, 35.660759], [4.11666, 1.222934, 43.866596], [1.641665, 4.523844, 28.092389], [1.630913, 4.521939, 36.256026], [1.674261, 4.567483, 44.370296], [4.546299, 4.12614, 27.524929], [4.520913, 4.148061, 35.660759], [4.549165, 4.119147, 43.885663], [5.569469, 5.769415, 21.624471], [5.381356, 5.697297, 29.839575], [5.378561, 5.694764, 37.999885], [5.513411, 5.753515, 46.178419], [3.293015, 2.798071, 29.841712], [3.290933, 2.804764, 37.999885], [3.181626, 2.816211, 46.14088], [5.828177, -0.023368, 23.726687], [5.779747, 0.0, 31.875407], [5.775599, -0.000654, 40.031168], [2.88765, 2.88704, 23.750352], [2.889747, 2.89, 31.875407], [2.892636, 2.889833, 40.032301], [2.872022, 2.928217, -0.036095], [5.779718, -0.001854, 27.799064], [5.779747, 0.0, 35.958392], [5.795972, -0.008114, 44.103993], [2.903413, 2.894873, 27.8039], [2.889747, 2.89, 35.958392], [2.869237, 2.87828, 44.108081], [2.921982, 5.663842, 25.707954], [2.920416, 5.63306, 33.9169], [2.914708, 5.62737, 42.080987], [5.768135, 2.750377, 25.732186], [5.749078, 2.74306, 33.9169], [5.752522, 2.740054, 42.084855], [2.897466, 0.081602, 21.695742], [2.861182, 0.149183, 29.828646], [2.859078, 0.14694, 37.999885], [2.887467, 0.08214, 46.194741], [0.034242, 3.036647, 29.825011], [0.030416, 3.03694, 37.999885], [-0.028387, 2.968351, 46.193848]]}}, "run_times": ["r²SCAN relaxation of a strained layer in the DFT code, 4 runs (20 atoms): 47 to 96 s each on 16 vCPUs (Intel Xeon).", "r²SCAN bands and permittivity of a strained layer in the DFT code, 2 runs (20 atoms): 84 to 124 s each on 16 vCPUs (AMD EPYC, Intel Xeon).", "r²SCAN, HSE06, dielectric-dependent hybrid and spin–orbit levels of a strained layer in the DFT code, 2 runs (20 atoms): 177 to 188 s each on 16 vCPUs (AMD EPYC).", "r²SCAN relaxation of the superlattice (120 atoms): 257 s on 16 vCPUs (AMD EPYC)."]}